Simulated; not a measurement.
{"formula": "SrMg4AgZn2", "space_group": "R-3m", "property": "Bader charges", "method": {"name": "r²SCAN, with Bader's analysis of the density", "program": "our DFT code", "known_error": "In our tests on over 100 crystals, our DFT code's and VASP's mean charges of an element differed by 0.01 e in the median, and by about 0.3 e at most, in perchlorates, where our DFT code's match a calculation with all the electrons."}, "notes": ["Sites are numbered by element in the order of the structure's list, and are given only where an element's atoms differ by 0.05 e or more.", "A Bader charge is not an oxidation state: in a salt it's usually smaller, and in an alloy it also counts how the atoms share the space.", "Our own script averages the atoms' charges, and gives any maximum of the density on a bond between two like atoms of a non-metal or metalloid to those atoms.", "Electrons between the atoms, as in an electride, count as an atom's unless the density has a maximum there."], "values": {"mean_charges_e": {"Sr": 1.28, "Mg": 1.22, "Ag": -2.29, "Zn": -1.94}, "charges_of_unlike_sites_e": {"Mg1": 1.47, "Mg2": 0.97}, "mean_basin_volumes_Å3": {"Sr": 23.9, "Mg": 11.2, "Ag": 36.6, "Zn": 39.4}}, "structure": {"cell": {"a": 4.661, "c": 29.308}, "sites": [["Sr", "3a", 0, 0, 0], ["Mg", "6c", 0, 0, 0.1349], ["Mg", "6c", 0, 0, 0.4095], ["Ag", "3b", 0, 0, 0.5], ["Zn", "6c", 0, 0, 0.2439]], "relaxed_in": "r²SCAN", "starting_structure": "a calculated one from the Alexandria database"}, "ground_state": {"method": "r²SCAN", "program": "our DFT code", "energy_above_hull_meV_per_atom": 101, "magnetic_order": "none"}, "run_times": {"this_property": ["Our DFT code, r²SCAN single point with Bader charges (8 atoms, 578 k-points): 35 s on 4 vCPUs (Intel Xeon)."]}}